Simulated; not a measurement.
{"formula": "Ti3Fe2Cu", "space_group": "P4/mmm", "property": "optical response and colour of a metal", "method": {"name": "r²SCAN", "program": "dft", "known_error": "In our tests on 21 metals, its reflectance near 633 nm missed the measured one by 4 percentage points in the median, but by 19 to 28 in copper, TiN and AuAl₂, and in an earlier test by 38 in VN."}, "notes": ["The spectrum is that of independent particles, without local fields or spin–orbit coupling. The free electrons' damping isn't calculated, but taken as 0.1 eV. The transitions between bands are smeared by 0.1 eV, and their lifetimes, which would smooth peaks and dips, are left out.", "A reflectance is a flat surface's at normal incidence, and the colour is that of its mirror reflection in daylight. They and ε are means over polarisations. The film is free-standing and has that mean ε, and the sunlight is AM1.5G. The sphere is far smaller than the wavelength, and a value for a range is a mean over photon energy. The dip is the lowest clear local minimum from 390 to 750 nm, and its place is only rough.", "These are the figures of the magnetic order that is given, and can change much with that order. The plasma energy and colour can be far off if the moments are false.", "The lowest plasmon is taken as the first energy at which ε₁ rises through zero with an ε₂ under 2, or under 5 if that zero is sharp. The strongest peak of energy loss can lie far higher. Over 8 eV ε₁ often grazes zero, so the plasmon can be many eV wide, and another zero could have counted. Its energy hasn't been tested against measurement.", "The remaining notes are on the crystal's structure and ground state.", "r²SCAN puts the magnetic metals Cr, Fe and Co too low in energy beside many of their compounds, so one that has been made can seem unstable, most of all where that element is among its competing phases.", "r²SCAN can give a metal moments that are too large, or that the real one lacks, and can choose the wrong order."], "values": {"unscreened_plasma_energy_of_free_electrons_eV": 4.74, "least_unscreened_plasma_energy_over_polarisations_eV": 4.41, "polarisation_of_plasmon_and_onset": "none, as they are those of the mean ε", "lowest_plasmon_eV": 15.32, "interband_onset_eV": null, "reflectance_percent": {"450 nm": 47, "550 nm": 48, "633 nm": 52, "650 nm": 53}, "permittivity_at_633_nm": {"ε1": 2.3, "ε2": 20}, "dip_in_reflectance": {"wavelength_nm": 440, "reflectance_percent": 47}, "interband_ε2": {"0.5 eV": 34, "0.75 eV": 33, "1 eV": 25, "1.25 eV": 20, "1.5 eV": 21, "2 eV": 19, "3 eV": 19, "5 eV": 9.9}, "colour_CIELAB": {"L*": 75, "a*": 2, "b*": 1, "C*": 2}, "sunlight_absorbed_by_an_opaque_piece_percent": 44, "daylight_through_a_10_nm_film_percent": 25, "width_of_hyperbolic_range_eV": 0.0, "absorption_of_a_small_sphere_in_water_um2_per_um3": {"400 to 700 nm": 12, "700 to 1350 nm": 5.7}, "mean_interband_ε2_from_800_to_2500_nm": 26}, "structure": {"cell": {"a": 3.017, "c": 9.021}, "sites": [["Ti", "1a", 0, 0, 0], ["Ti", "2g", 0, 0, 0.3233], ["Fe", "2h", 0.5, 0.5, 0.1681], ["Cu", "1d", 0.5, 0.5, 0.5]], "relaxed_in": "r²SCAN", "starting_structure": "a calculated one from the Alexandria database"}, "ground_state": {"method": "r²SCAN", "program": "dft", "energy_above_hull_meV_per_atom": 27, "magnetic_order": "ferrimagnetic"}, "notes_on_the_results": {"notes": ["The free electrons' plasma energy is 4.74 eV (4.9 across c and 4.4 along c). The mean ε₁ first rises through zero at 1.26 eV, but with an ε₂ of 21 that is too damped to count as a plasmon. The lowest zero that is sharp, or has little loss, is the plasmon at 15.32 eV.", "Up to 8 eV, the mean ε₂ of the transitions between bands has a local peak of 21 at 3.2 eV. It is already over 1 at 0.3 eV, the lowest energy that is looked at, so no onset is given. A clear window, in which it stays under 1 just above the plasmon, is looked for only where the plasmon lies under 5 eV.", "The absorption of a small sphere of it in water has no strong, clear peak between 0.5 and 5 eV, but rises to 52 μm² per μm³ by 5 eV. The sphere's plasmon needs ε₁ near −3.5 and a small ε₂.", "From 1.05 eV to 1.29 eV, ε₁ is negative for one polarisation and positive for another, and that is the widest of several such stretches. But to count as hyperbolic it has to be larger in size than ε₂ in both, and no such range is 0.05 eV wide. Within that stretch it comes nearest at 1.19 eV, where ε is −4.6 + 20i across c and 2.7 + 27i along c."]}, "run_times": {"this_property": ["r²SCAN single point with independent-particle optics (6 atoms, 1,024 k-points, 100 bands, k·p interpolation between the k-points, spin-polarised): 2.9 min on 4 vCPUs (AMD EPYC)."]}}